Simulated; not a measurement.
{"formula": "CaFeSi2", "space_group": "P2_1/m", "property": "altermagnetism and spin splitting", "method": {"name": "r²SCAN", "program": "dft", "known_error": "Its classing of a given order agreed with a second analysis for all 137 antiferromagnets in our tests, so it is as sure as the calculated order and structure."}, "notes": ["The remaining notes are on the crystal's structure and ground state.", "r²SCAN puts the magnetic metals Cr, Fe and Co too low in energy beside many of their compounds, so one that has been made can seem unstable, most of all where that element is among its competing phases.", "r²SCAN can give a metal moments that are too large, or that the real one lacks, and can choose the wrong order."], "values": {"is_altermagnet": false, "largest_spin_moment_within_a_sphere_μB": 1.91}, "structure": {"cell": {"a": 4.464, "b": 3.803, "c": 8.22, "beta": 100.35}, "sites": [["Ca", "2e", 0.0717, 0.25, 0.1959], ["Fe", "2e", 0.3856, 0.25, 0.6135], ["Si", "2e", 0.4692, 0.25, 0.9096], ["Si", "2e", 0.8446, 0.25, 0.5243]], "relaxed_in": "r²SCAN", "starting_structure": "a calculated one from the Alexandria database"}, "ground_state": {"method": "r²SCAN", "program": "dft", "energy_above_hull_meV_per_atom": 41, "magnetic_order": "antiferromagnetic"}, "notes_on_the_results": {"notes": ["In the calculated order, spins are parallel out to 3.80 Å, and opposed in all of the Fe–Fe pairs at 4.08 Å and in all at 4.46 Å. The real crystal's pattern can be another.", "It isn't an altermagnet, since a translation takes one spin's atoms to the other's, which makes the two spins' bands the same at every k-point. None of the orders that were searched is one."]}}